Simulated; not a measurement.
{"step": "MoO(CH3)Cl* → MoO(CH3)* + Cl*", "face": "Mo(110)", "about": "Part of a network of reactions for the thermal atomic layer deposition of Mo on itself. The slab was cut from the crystal at rev-vdW-DF2's lattice (a = 3.149 Å), and is 6.7 Å thick, with its lowest 50% of atoms held. In rev-vdW-DF2's tests of this slab with Cl, CO and an adatom, a finer k-mesh than the energies' moved an energy of adsorption by up to 0.03 eV (1.5%), a wider cell (where the site was the same) by 0.02 eV (0.8%), and more held layers by 0.02 eV (0.9%), where the percentages are of those energies' mean size. ", "method": "Plane-wave PAW DFT in our DFT code. rev-vdW-DF2 made the structures and vibrations, from starts that learned potentials proposed, and r²SCAN+rVV10, optB88-vdW and RPBE are single points on those structures. optB88-vdW is close kin to rev-vdW-DF2, so their agreement shows little, and RPBE has no dispersion, so it binds large fragments too weakly. A star marks what is adsorbed. Each fragment is alone in its cell on a clean face, where a film that grows is crowded and rough. Energies are electronic, with no zero-point energy unless they say so. The slab is Mo64, with its lowest 32 atoms held, in a cell of 1.12 nm² by 25 Å, with a dipole correction. Its k-mesh is 2×2 shifted for structures and 3×3 for energies, which are extrapolated from a Gaussian smearing of 0.2 eV. Each energy had a search for lower electronic states. rev-vdW-DF2's also tested for a magnet, and the other methods have spin only where it found one. Wavenumbers are with the slab held still, so by the reduced mass the stretch of a bond to one of its atoms is too low, by up to about half where that atom is much the lighter. Reactants and products are each at their lowest found, and apart, from runs that aren't among those timed here. Atoms count as bonded within 1.22 times the sum of their covalent radii plus 0.1 Å, and hollows of different stacking aren't told apart.", "search": "The learned potential PET-MAD began 18 scans and 40 guesses with the bonds half made, and refined the lowest, which it also tried at 24 other places. Another learned potential climbed from 32 copies of the lowest tops. DFT tried 3 of the lowest paths, and a lower one may exist. Moves between sites and conformers are taken to be faster than the step. One calculator jumped between all these structures, which is the likely cause of any warning on its trajectory's energy.", "known_errors": ["Against 15 barriers of small molecules on Ru, Rh, Ir and NiAl, derived from measurements (three are those of functionals that match molecular beams, one of them RPBE), the mean absolute error was 0.41 eV (46% of the mean size) in rev-vdW-DF2, 0.50 (55%) in r²SCAN+rVV10, 0.35 (39%) in optB88-vdW and 0.16 (18%) in RPBE. On average rev-vdW-DF2 put the 7 from the gas 0.56 eV (77%) too low, the 5 splittings on the surface 0.29 eV (31%) too low and the 3 recombinations 0.28 eV (22%) too high. In rev-vdW-DF2, 29 differences between them of over 0.2 eV (0.87 on average) were 58% off, and 86% had the right sign. So rev-vdW-DF2 missed our pass mark (0.2 eV and 25%, with differences under 50% off and 85% right in sign). RPBE met it. Trends between faces are barely tested. No measured case had a halogen, a precursor or a large ligand, or was on Mo or a silicide.", "In all 26 whole reactions that were checked against tabulated enthalpies (of metal halides, carbonyls and RuO₄), all four methods put the way from the gaseous precursor to the film too far uphill, by a mean 1.6 to 1.9 eV a molecule (47% to 57% of the mean size). Their spread doesn't show this error, and how it's shared among the steps is unknown.", "A random 162 steps were searched again on PET-MAD alone, about three times as hard and from another seed. In rev-vdW-DF2 its top was over 0.1 eV lower (about 14% of a typical barrier) in 24, and that much higher in 11. Only 10 of the lower ones were converged saddles that lead to the products, and those were at most 0.5 eV lower.", "As a test of the program alone, VASP made r²SCAN+rVV10 single points on the same structures for 1099 steps of smaller fragments without spin. Its barriers differed from our DFT code's by a mean 0.004 eV (0.6% of their mean size), and by at most 0.03."], "outcome": "The top is a saddle that was converged on DFT's forces, with a negative curvature along its mode. DFT relaxations from its two sides gave the structures before and after it. Those could stop at 0.05 eV/Å, so either may be a shelf and no true minimum.", "top_above_the_reactants_eV": {"rev-vdW-DF2": 0.19, "r²SCAN+rVV10": 0.22, "optB88-vdW": 0.14, "RPBE": 0.01, "range": "0.21 eV, 150% of their mean size (0.08 eV without RPBE)"}, "reaction_energy_eV": {"rev-vdW-DF2": -0.58, "r²SCAN+rVV10": -0.56, "optB88-vdW": -0.58, "RPBE": -0.59, "range": "0.03 eV, 5% of their mean size (0.02 eV without RPBE)", "signs": "agree"}, "rates": {"about": "By transition-state theory, at kT/h over the highest in free energy of the top and the two sides, with no tunnelling, diffusion or count of equivalent paths. Where two fragments meet, a constant is per site, and is to be multiplied by both coverages. The adsorbate's atoms vibrate harmonically on a rigid slab, with imaginary modes and those under 50 cm⁻¹ raised to that, which understates the entropy of what is loosely bound.", "°C": [200, 300, 400], "forward": {"rev-vdW-DF2_zero_point_change_to_the_top_eV": 0.0, "rev-vdW-DF2_prefactor_over_the_top_at_300_°C_per_s": "1.3e+13", "log10_rate_constant_per_s": {"rev-vdW-DF2": [11.0, 11.4, 11.7], "r²SCAN+rVV10": [10.7, 11.2, 11.5], "optB88-vdW": [11.5, 11.8, 12.1], "RPBE": [12.9, 13.0, 13.1], "range": [2.2, 1.8, 1.6], "range_without_RPBE": [0.8, 0.6, 0.6]}}, "backward": {"rev-vdW-DF2_zero_point_change_to_the_top_eV": 0.0, "rev-vdW-DF2_prefactor_over_the_top_at_300_°C_per_s": "4.1e+13", "log10_rate_constant_per_s": {"rev-vdW-DF2": [5.4, 6.9, 7.9], "r²SCAN+rVV10": [5.3, 6.8, 7.9], "optB88-vdW": [5.9, 7.3, 8.3], "RPBE": [7.1, 8.3, 9.2], "range": [1.8, 1.5, 1.3], "range_without_RPBE": [0.6, 0.5, 0.4]}}}, "in_rev-vdW-DF2": {"apart": {"MoO(CH3)Cl*": "Mo to 4 Mo; C to 1 Mo; H to 1 Mo; Cl to 3 Mo; O to 3 Mo", "MoO(CH3)*": "Mo to 4 Mo; C to 1 Mo; H to 1 Mo; O to 3 Mo", "Cl*": "Cl to 3 Mo"}, "along_the_path": {"before": {"eV_against_the_top_on_the_structures_mesh": -0.09, "parting_Mo1–Cl6_Å": 2.51, "bonded": "Mo to 4 Mo; Cl to 3 Mo; O to 3 Mo"}, "top": {"eV_against_the_top_on_the_structures_mesh": 0.0, "parting_Mo1–Cl6_Å": 2.69, "bonded": "Mo to 4 Mo; Cl to 2 Mo; O to 3 Mo"}, "after": {"eV_against_the_top_on_the_structures_mesh": -0.47, "parting_Mo1–Cl6_Å": 3.68, "bonded": "Mo to 4 Mo; Cl to 3 Mo; O to 3 Mo"}}, "at_the_top": {"bonds_to_the_slab_Å": {"Mo1–Mo(s)": [2.5, 2.53, 2.71, 2.95], "Cl6–Mo(s)": [2.56, 2.59], "O7–Mo(s)": [2.09, 2.11, 2.23]}, "own_bonds_Å": {"Mo1–C2": 2.15, "C2–H3": 1.1, "C2–H4": 1.1, "C2–H5": 1.1, "Mo1–Cl6": 2.69, "Mo1–O7": 2.12}, "bader_charge_e": -1.34, "bader_charges_e": {"Mo1": 0.74, "C2": -0.38, "H3": 0.0, "H4": 0.01, "H5": 0.01, "Cl6": -0.61, "O7": -1.11}, "work_function_eV": {"clean": 4.84, "with_it": 4.8}, "d_band_centre_of_the_bonded_atoms_when_clean_eV": -0.21, "largest_move_of_a_slab_atom_Å": 0.16, "wavenumbers_cm-1": "65i 46 92 100 130 150 160 192 223 313 369 457 471 479 550 1086 1362 1370 2903 2988 3005", "structure_Å": "Mo1 0.00 0.00 1.84; C2 0.02 0.27 3.98; H3 -0.38 -0.64 4.46; H4 1.05 0.45 4.31; H5 -0.61 1.13 4.26; Cl6 -2.67 -0.06 2.13; O7 2.06 0.25 1.39; Mo(s) -0.81 -1.51 -0.01; Mo(s) -1.71 1.18 0.11; Mo(s) 1.93 -1.40 0.11; Mo(s) 0.95 1.33 -0.04; Mo(s) -3.54 -1.39 0.08; Mo(s) 3.69 1.10 0.12"}}, "run_times": ["a search for a fragment's poses with the learned potential PET-MAD (71 atoms): 444 s on 16 vCPUs (AMD EPYC).", "a search for a step's saddles with the learned potential PET-MAD (71 atoms): 562 s on 16 vCPUs (AMD EPYC).", "rev-vdW-DF2 search for a saddle and its ends in our DFT code, with the learned potential PET-MAD choosing the steps, 2 runs (71 atoms): 936 s each on 16 vCPUs (AMD EPYC, Intel Xeon).", "rev-vdW-DF2 relaxation of a slab in our DFT code (64 atoms): 29 s on 16 vCPUs (AMD EPYC).", "rev-vdW-DF2 single point on a slab in our DFT code, with a search for lower electronic states, 3 runs (64 to 71 atoms): 20 to 382 s each on 16 vCPUs (AMD EPYC).", "r²SCAN+rVV10 single point on a slab in our DFT code, with a search for lower electronic states, 2 runs (64 to 71 atoms): 166 to 197 s each on 16 vCPUs (AMD EPYC).", "optB88-vdW single point on a slab in our DFT code, with a search for lower electronic states, 2 runs (64 to 71 atoms): 41 to 187 s each on 16 vCPUs (AMD EPYC, Intel Xeon).", "RPBE single point on a slab in our DFT code, with a search for lower electronic states, 2 runs (64 to 71 atoms): 45 to 74 s each on 16 vCPUs (AMD EPYC, Intel Xeon).", "searches for saddles and their ends with a learned potential, and not DFT (71 atoms): 6 s on one shared H100.", "rev-vdW-DF2 force constants of an adsorbate by finite differences in our DFT code, 2 runs (71 atoms): 409 to 781 s each on 16 vCPUs (AMD EPYC, Intel Xeon)."]}